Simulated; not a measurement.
{"formula": "Ti4AuSiN2", "space_group": "P-6m2", "property": "Bader charges", "method": {"name": "r²SCAN, with Bader's analysis of the density", "program": "our DFT code", "known_error": "In our tests on over 100 crystals, our DFT code's and VASP's mean charges of an element differed by 0.01 e in the median, and by about 0.3 e at most, in perchlorates, where our DFT code's match a calculation with all the electrons."}, "notes": ["Sites are numbered by element in the order of the structure's list, and are given only where an element's atoms differ by 0.05 e or more.", "A Bader charge is not an oxidation state: in a salt it's usually smaller, and in an alloy it also counts how the atoms share the space.", "Our own script averages the atoms' charges, and gives any maximum of the density on a bond between two like atoms of a non-metal or metalloid to those atoms.", "Electrons between the atoms, as in an electride, count as an atom's unless the density has a maximum there.", "The values leave out spin–orbit coupling."], "values": {"mean_charges_e": {"Ti": 1.52, "Au": -1.2, "Si": -1.14, "N": -1.88}, "charges_of_unlike_sites_e": {"Ti1": 1.48, "Ti2": 1.57}, "mean_basin_volumes_Å3": {"Ti": 9.3, "Au": 22.9, "Si": 20.0, "N": 11.3}}, "structure": {"cell": {"a": 3.006, "c": 13.088}, "sites": [["Ti", "2g", 0, 0, 0.3473], ["Ti", "2h", "1/3", "2/3", 0.1711], ["Au", "1a", 0, 0, 0], ["Si", "1d", "1/3", "2/3", 0.5], ["N", "2i", "2/3", "1/3", 0.2564]], "relaxed_in": "r²SCAN", "starting_structure": "a calculated one from the Open Quantum Materials Database"}, "ground_state": {"method": "r²SCAN", "program": "our DFT code", "energy_above_hull_meV_per_atom": 67, "magnetic_order": "none"}, "run_times": {"this_property": ["Our DFT code, r²SCAN single point with Bader charges (8 atoms, 1,024 k-points): 17 s on 4 vCPUs (AMD EPYC)."]}}